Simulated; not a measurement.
{"material": "Au on InAlP₂(001)", "family": "semiconductors under one contact", "design": {"semiconductor": "InAlP2", "face": "(001)", "contact": "Au"}, "name": "Au on InAlP₂(001)", "semiconductor": "InAlP2", "semiconductor_face": "(001)", "contact": "Au", "contact_structure": "fcc", "contact_space_group": "Fm-3m", "spin": "none, so any magnetic order is left out", "terminating_element": null, "segregated_element": null, "method": "Periodic cells of alternating semiconductor and contact, each with two interfaces and its own orientation of the contact, which takes the strain. The learned potential PET-MAD chose each cell's endings and arrangement. Our DFT code then relaxed all but the semiconductor's middle in r²SCAN (PAW, 480 eV). A barrier joins r²SCAN's Fermi level to the bulk's HSE06 band edges through the electrostatic potential in that middle, with spin–orbit coupling in the valence edge. It and the interface energy are means of the cell's two interfaces. The interface energy is against the bulk semiconductor and the strained contact, whose strain energy is the learned potential's, at the chemical potentials given, which are in the middle of any range that is left free, and against the pure element for any added atoms. That with no reservoir has each cell at the potentials that favour it least, of those that the two crystals allow with the difference between the two mixed elements held as given. A relaxation has settled once its forces are under 0.12 eV/Å and the next step promises under 0.03 eV, or once they are under 0.35 eV/Å and two steps have gained under 0.03 eV.", "check_against_measurements": {"summary": "The calculated electron barriers were compared with 84 published values, for cleanly laid metals and a few silicides on 16 semiconductors, and their difference between two semiconductors under one contact was 0.42 eV off (root mean square), or 0.38 eV without two partly finished cases. Diamond, SiC, GaN and ZnO were then set aside, as their barriers had been 0.6 to 1.2 eV off in separate checks of changing the contact, and on the other eleven it was 0.30 eV off, against 0.58 eV for predicting none, with barriers that were 0.16 eV too low on average, and nearly 0.4 eV on ZnS, ZnTe and CdTe. The difference between two contacts on one III–V crystal was worse than predicting none, and so was that between two nitrides or other such compounds on Si or Ge. On Ge, counting a later comparison, six of the seven contacts that were calculated under 0.35 eV measure 0.49 to 0.60. The ordered alloys, InAs, GaSb, AlSb, AlP, BP, BAs, BeTe, CdSe, the polar faces of CdS, compound contacts on any of these but Si and Ge, hole barriers, interface energies and the effect of changing the face are unchecked.", "properties": {"electron barrier": {"bar": "missed, with an error in a change of 0.42 eV, against a bar of 0.40 and 1.50 for predicting no change, once two partly finished cases are counted", "least_change_taken_as_resolved": "0.45 eV"}}, "failed": {"a barrier's change between two contacts on one III–V crystal": "an error in a change of 0.22 eV, against a bar of 0.40 and 0.17 for predicting no change", "a barrier's change between two nitrides or other such compounds on Si or Ge": "an error in a change of 0.36 eV, against a bar of 0.40 and 0.26 for predicting no change"}}, "notes": ["every interface is clean and at 0 K; the search lets the outer 3 to 4 Å of each crystal mix, which for a reactive metal can take up most or all of the contact, as that may be only 11 Å thick", "the search is short and can miss the lowest arrangement, and the barriers have no image lowering or band bending", "the k-mesh is shifted to leave out the zone's centre, so states at a band's very edge aren't sampled; a negative barrier means that the Fermi level lies in the band, and its size is rough", "VASP supplied the band edges' small steps from the k-mesh to the true extrema, and the spin–orbit shift", "the two mixed elements' chemical potentials differ as the energies of formation of InP and AlP do, or as nearly as the contact allows", "InAlP₂ is an ordered crystal, which stands for the alloy with equal parts"], "caution": "Some of these results are doubtful; see the notes after them.", "electron_barrier_eV": 1.25, "hole_barrier_eV": 0.98, "hse06_band_gap_eV": 2.23, "interface_energy_J_per_m2": 0.39, "interface_energy_with_no_reservoir_J_per_m2": 0.61, "values_are": "means over the cells", "cells_without_a_result": 0, "barrier_standard_error_eV": 0.07, "barrier_standard_error_is": "from the 0.14 eV by which such a contact's cells usually scatter", "chemical_potentials_against_the_elements_eV": {"In": -0.36, "Al": -1.1, "P": -0.36, "Au": 0.0}, "cells": [{"contact_face": "(100)", "contact_strains_percent": [-2.7, -2.7], "area_angstrom2": 64.4, "formula": "Al16Au56In20P32", "electron_barrier_eV": 1.21, "hole_barrier_eV": 1.02, "interface_energy_J_per_m2": 0.26, "k_mesh": [4, 4, 1], "largest_force_eV_per_angstrom": 0.038, "relaxation_settled": true, "thickest_mixed_layer_angstrom": 0.0, "contact_atoms": 56, "contact_atoms_over_3.6_angstrom_from_the_semiconductors": 40, "structure_from_the_learned_potential": {"lattice_angstrom": [[8.024, 0.0, 0.0], [0.0, 8.024, 0.0], [0.016, 3.985, 40.16]], "species": ["Au", "Au", "Au", "Au", "Au", "Au", "Au", "Au", "Au", "Au", "Au", "Au", "Au", "Au", "Au", "Au", "In", "In", "In", "In", "P", "P", "P", "P", "Al", "Al", "Al", "Al", "P", "P", "P", "P", "In", "In", "In", "In", "P", "P", "P", "P", "Al", "Al", "Al", "Al", "P", "P", "P", "P", "In", "In", "In", "In", "P", "P", "P", "P", "Al", "Al", "Al", "Al", "P", "P", "P", "P", "In", "In", "In", "In", "P", "P", "P", "P", "Al", "Al", "Al", "Al", "P", "P", "P", "P", "In", "In", "In", "In", "Au", "Au", "Au", "Au", "Au", "Au", "Au", "Au", "Au", "Au", "Au", "Au", "Au", "Au", "Au", "Au", "Au", "Au", "Au", "Au", "Au", "Au", "Au", "Au", "Au", "Au", "Au", "Au", "Au", "Au", "Au", "Au", "Au", "Au", "Au", "Au", "Au", "Au", "Au", "Au"], "cartesian_positions_angstrom": [[4.004, 0.009, -14.184], [4.004, 4.02, -14.184], [8.016, 4.02, -14.184], [8.016, 0.009, -14.184], [1.998, 6.027, -14.168], [6.01, 6.027, -14.168], [6.01, 2.015, -14.168], [1.998, 2.015, -14.168], [4.007, 6.028, -12.064], [8.019, 6.028, -12.064], [8.019, 2.016, -12.063], [4.007, 2.016, -12.064], [6.013, 4.022, -11.832], [6.013, 0.01, -11.832], [2.001, 0.01, -11.832], [2.002, 4.022, -11.832], [2.006, 6.028, -9.907], [6.017, 2.016, -9.907], [6.017, 6.028, -9.907], [2.006, 2.016, -9.907], [4.012, 2.011, -8.29], [4.012, 6.023, -8.29], [8.024, 6.023, -8.29], [8.024, 2.011, -8.29], [4.015, 0.006, -6.995], [0.004, 4.018, -6.995], [4.015, 4.018, -6.994], [0.004, 0.006, -6.995], [6.021, 0.0, -5.696], [6.021, 4.012, -5.696], [2.01, 0.0, -5.696], [2.01, 4.012, -5.696], [6.018, 6.018, -4.14], [6.018, 2.006, -4.14], [2.006, 6.018, -4.14], [2.006, 2.006, -4.14], [0.0, 6.018, -2.588], [0.0, 2.006, -2.588], [4.012, 6.018, -2.588], [4.012, 2.006, -2.588], [0.0, 0.0, -1.294], [8.024, 4.012, -1.294], [4.012, 8.024, -1.294], [4.012, 4.012, -1.294], [6.018, 0.0, 0.0], [6.018, 4.012, 0.0], [2.006, 0.0, 0.0], [2.006, 4.012, 0.0], [6.018, 6.018, 1.552], [6.018, 2.006, 1.552], [2.006, 6.018, 1.552], [2.006, 2.006, 1.552], [0.0, 6.018, 3.104], [0.0, 2.006, 3.104], [4.012, 6.018, 3.104], [4.012, 2.006, 3.104], [0.0, 0.0, 4.398], [8.024, 4.012, 4.398], [4.012, 8.024, 4.398], [4.012, 4.012, 4.398], [6.018, -0.006, 5.689], [6.018, 4.005, 5.691], [2.006, -0.006, 5.688], [2.006, 4.005, 5.691], [2.002, 6.013, 7.248], [2.002, 1.999, 7.248], [6.014, 6.013, 7.249], [6.014, 1.999, 7.249], [8.021, 6.005, 8.802], [4.008, 1.997, 8.803], [8.021, 1.996, 8.803], [4.008, 6.006, 8.803], [4.011, 8.013, 10.1], [8.022, 8.013, 10.1], [8.022, 4.001, 10.103], [4.011, 4.001, 10.104], [2.004, 3.993, 11.397], [6.016, 8.005, 11.396], [6.016, 3.993, 11.398], [2.004, 8.005, 11.396], [2.002, 5.998, 13.014], [2.002, 1.987, 13.014], [6.014, 5.998, 13.015], [6.014, 1.987, 13.015], [4.008, 5.997, 14.942], [8.02, 1.985, 14.942], [4.008, 1.985, 14.942], [8.02, 5.997, 14.942], [6.015, 3.992, 15.169], [2.004, 8.004, 15.169], [2.004, 3.992, 15.169], [6.015, 8.004, 15.169], [2.007, 5.999, 17.272], [6.019, 1.987, 17.272], [2.007, 1.987, 17.272], [6.019, 5.999, 17.272], [0.001, 3.992, 17.293], [0.001, 8.004, 17.293], [4.013, 8.004, 17.293], [4.013, 3.992, 17.293], [0.003, 1.987, 19.465], [6.021, 8.005, 19.454], [0.003, 5.999, 19.465], [6.021, 3.993, 19.454], [4.015, 1.987, 19.465], [2.009, 8.005, 19.454], [4.015, 5.999, 19.465], [2.009, 3.993, 19.454], [6.023, 1.988, 21.634], [4.017, 8.005, 21.634], [6.023, 5.999, 21.634], [4.017, 3.993, 21.634], [2.011, 1.988, 21.634], [0.005, 8.005, 21.634], [2.011, 5.999, 21.634], [0.005, 3.993, 21.634], [4.019, 1.988, 23.813], [2.013, 8.005, 23.802], [4.019, 5.999, 23.813], [2.013, 3.994, 23.802], [0.007, 1.988, 23.813], [6.024, 8.005, 23.802], [0.007, 5.999, 23.813], [6.024, 3.994, 23.802]]}, "structure_relaxed_in_r2scan": {"lattice_angstrom": [[8.024, 0.0, 0.0], [0.0, 8.024, 0.0], [0.014, 3.988, 40.281]], "species": ["Au", "Au", "Au", "Au", "Au", "Au", "Au", "Au", "Au", "Au", "Au", "Au", "Au", "Au", "Au", "Au", "In", "In", "In", "In", "P", "P", "P", "P", "Al", "Al", "Al", "Al", "P", "P", "P", "P", "In", "In", "In", "In", "P", "P", "P", "P", "Al", "Al", "Al", "Al", "P", "P", "P", "P", "In", "In", "In", "In", "P", "P", "P", "P", "Al", "Al", "Al", "Al", "P", "P", "P", "P", "In", "In", "In", "In", "P", "P", "P", "P", "Al", "Al", "Al", "Al", "P", "P", "P", "P", "In", "In", "In", "In", "Au", "Au", "Au", "Au", "Au", "Au", "Au", "Au", "Au", "Au", "Au", "Au", "Au", "Au", "Au", "Au", "Au", "Au", "Au", "Au", "Au", "Au", "Au", "Au", "Au", "Au", "Au", "Au", "Au", "Au", "Au", "Au", "Au", "Au", "Au", "Au", "Au", "Au", "Au", "Au"], "cartesian_positions_angstrom": [[4.005, 0.005, -14.211], [4.005, 4.017, -14.211], [8.017, 4.017, -14.211], [8.017, 0.005, -14.211], [1.999, 6.022, -14.17], [6.011, 6.022, -14.17], [6.011, 2.011, -14.17], [1.999, 2.011, -14.17], [4.008, 6.022, -12.039], [8.02, 6.022, -12.039], [8.02, 2.011, -12.038], [4.008, 2.01, -12.039], [6.014, 4.016, -11.835], [6.014, 0.004, -11.835], [2.002, 0.004, -11.835], [2.002, 4.016, -11.835], [2.005, 6.021, -9.905], [6.017, 2.009, -9.905], [6.017, 6.021, -9.905], [2.005, 2.009, -9.905], [4.012, 2.007, -8.3], [4.012, 6.019, -8.3], [8.023, 6.019, -8.3], [8.023, 2.007, -8.3], [4.012, 0.001, -6.993], [0.001, 4.013, -6.993], [4.012, 4.013, -6.993], [0.001, 0.001, -6.993], [6.018, 0.001, -5.694], [6.018, 4.012, -5.694], [2.007, 0.001, -5.694], [2.007, 4.012, -5.694], [6.018, 6.018, -4.14], [6.018, 2.006, -4.14], [2.006, 6.018, -4.14], [2.006, 2.006, -4.14], [0.0, 6.018, -2.588], [0.0, 2.006, -2.588], [4.012, 6.018, -2.588], [4.012, 2.006, -2.588], [0.0, 0.0, -1.294], [8.024, 4.012, -1.294], [4.012, 8.024, -1.294], [4.012, 4.012, -1.294], [6.018, 0.0, 0.0], [6.018, 4.012, 0.0], [2.006, 0.0, 0.0], [2.006, 4.012, 0.0], [6.018, 6.018, 1.552], [6.018, 2.006, 1.552], [2.006, 6.018, 1.552], [2.006, 2.006, 1.552], [0.0, 6.018, 3.104], [0.0, 2.006, 3.104], [4.012, 6.018, 3.104], [4.012, 2.006, 3.104], [0.0, 0.0, 4.398], [8.024, 4.012, 4.398], [4.012, 8.024, 4.398], [4.012, 4.012, 4.398], [6.017, -0.004, 5.698], [6.017, 4.008, 5.699], [2.006, -0.004, 5.699], [2.006, 4.008, 5.699], [2.004, 6.013, 7.247], [2.004, 2.001, 7.247], [6.016, 6.013, 7.247], [6.016, 2.001, 7.246], [8.022, 6.009, 8.797], [4.01, 1.998, 8.797], [8.022, 1.998, 8.797], [4.01, 6.009, 8.797], [4.009, 8.014, 10.092], [8.021, 8.014, 10.092], [8.021, 4.003, 10.093], [4.009, 4.003, 10.093], [2.003, 4.0, 11.396], [6.015, 8.012, 11.395], [6.015, 4.0, 11.395], [2.003, 8.012, 11.395], [2.003, 6.005, 12.995], [2.003, 1.993, 12.995], [6.015, 6.005, 12.995], [6.015, 1.993, 12.995], [4.009, 6.0, 14.922], [8.02, 1.988, 14.922], [4.009, 1.988, 14.922], [8.02, 6.0, 14.922], [6.014, 3.994, 15.12], [2.003, 8.006, 15.12], [2.003, 3.994, 15.12], [6.015, 8.006, 15.12], [2.006, 5.999, 17.246], [6.018, 1.988, 17.246], [2.006, 1.988, 17.246], [6.018, 5.999, 17.246], [-0.0, 3.994, 17.287], [-0.0, 8.005, 17.287], [4.011, 8.005, 17.287], [4.011, 3.994, 17.287], [0.002, 1.988, 19.47], [6.02, 8.005, 19.462], [0.002, 5.999, 19.47], [6.02, 3.994, 19.462], [4.014, 1.988, 19.47], [2.008, 8.005, 19.462], [4.014, 5.999, 19.47], [2.008, 3.994, 19.462], [6.021, 1.988, 21.672], [4.016, 8.006, 21.671], [6.021, 6.0, 21.672], [4.016, 3.994, 21.671], [2.009, 1.988, 21.672], [0.004, 8.006, 21.671], [2.009, 6.0, 21.672], [0.004, 3.994, 21.671], [4.017, 1.988, 23.884], [2.011, 8.005, 23.876], [4.017, 6.0, 23.884], [2.011, 3.994, 23.876], [0.005, 1.988, 23.884], [6.023, 8.005, 23.876], [0.005, 6.0, 23.884], [6.023, 3.994, 23.876]]}}, {"contact_face": "(110)", "contact_strains_percent": [3.2, -2.7], "area_angstrom2": 96.6, "formula": "Al24Au71In33P48", "electron_barrier_eV": 1.24, "hole_barrier_eV": 0.99, "interface_energy_J_per_m2": 0.38, "k_mesh": [4, 2, 1], "largest_force_eV_per_angstrom": 0.058, "relaxation_settled": true, "thickest_mixed_layer_angstrom": 2.2, "contact_atoms": 71, "contact_atoms_over_3.6_angstrom_from_the_semiconductors": 38, "structure_from_the_learned_potential": {"lattice_angstrom": [[8.024, 0.0, 0.0], [0.0, 12.035, 0.0], [1.975, -4.532, 38.864]], "species": ["Au", "Au", "Au", "Au", "Au", "Au", "Au", "Au", "Au", "Au", "Au", "Au", "Au", "Au", "Au", "In", "Au", "Au", "Au", "Au", "Au", "Au", "Au", "Au", "Au", "Au", "In", "In", "In", "In", "In", "In", "P", "P", "P", "P", "P", "P", "Al", "Al", "Al", "Al", "Al", "Al", "P", "P", "P", "P", "P", "P", "In", "In", "In", "In", "In", "In", "P", "P", "P", "P", "P", "P", "Al", "Al", "Al", "Al", "Al", "Al", "P", "P", "P", "P", "P", "P", "In", "In", "In", "In", "In", "In", "P", "P", "P", "P", "P", "P", "Al", "Al", "Al", "Al", "Al", "Al", "P", "P", "P", "P", "P", "P", "In", "In", "In", "In", "In", "In", "P", "P", "P", "P", "P", "P", "Al", "Al", "Al", "Al", "Al", "Al", "P", "P", "P", "P", "P", "P", "In", "In", "In", "In", "In", "In", "Au", "Au", "Au", "Au", "Au", "Au", "In", "In", "Au", "Au", "Au", "Au", "Au", "Au", "Au", "Au", "Au", "Au", "Au", "Au", "Au", "Au", "Au", "Au", "Au", "Au", "Au", "Au", "Au", "Au", "Au", "Au", "Au", "Au", "Au", "Au", "Au", "Au", "Au", "Au", "Au", "Au", "Au", "Au", "Au", "Au", "Au", "Au"], "cartesian_positions_angstrom": [[2.025, 6.443, -15.319], [6.043, 6.441, -15.318], [6.046, 9.542, -15.267], [2.025, 9.542, -15.268], [2.051, 3.396, -15.025], [6.012, 3.396, -15.021], [6.004, 0.513, -14.951], [2.061, 0.511, -14.953], [0.022, 7.989, -13.968], [4.036, 7.992, -13.891], [4.03, 5.026, -13.809], [0.022, 4.88, -13.768], [4.034, 10.938, -13.654], [0.024, 11.066, -13.625], [4.026, 1.915, -13.328], [0.021, 1.926, -13.319], [6.037, 6.541, -12.458], [2.033, 6.542, -12.457], [6.021, 9.387, -12.383], [2.052, 9.386, -12.385], [5.922, 0.197, -11.921], [2.151, 0.192, -11.912], [5.403, 3.799, -11.716], [2.629, 3.799, -11.725], [0.005, 3.761, -11.124], [0.025, 7.984, -11.046], [6.043, 10.35, -9.895], [1.964, 10.338, -9.895], [6.075, 5.866, -9.881], [2.0, 1.887, -9.857], [6.025, 1.883, -9.856], [1.952, 5.866, -9.879], [4.006, 10.07, -8.362], [4.015, 6.023, -8.356], [8.017, 10.08, -8.295], [4.013, 2.012, -8.28], [0.002, 1.97, -8.251], [8.025, 5.991, -8.238], [4.015, 8.048, -7.056], [0.003, 8.047, -7.011], [4.017, 4.025, -7.006], [4.013, 0.007, -6.989], [8.028, 3.978, -6.962], [0.002, 12.036, -6.938], [6.008, -0.005, -5.677], [6.012, 4.012, -5.689], [6.01, 8.029, -5.72], [2.019, -0.005, -5.677], [2.02, 4.012, -5.689], [2.02, 8.029, -5.72], [6.018, 10.03, -4.14], [6.018, 2.006, -4.14], [6.018, 6.018, -4.14], [2.006, 10.03, -4.14], [2.006, 2.006, -4.14], [2.006, 6.018, -4.14], [0.0, 10.03, -2.588], [0.0, 2.006, -2.588], [0.0, 6.018, -2.588], [4.012, 10.03, -2.588], [4.012, 2.006, -2.588], [4.012, 6.018, -2.588], [0.0, 0.0, -1.294], [0.0, 4.012, -1.294], [0.0, 8.024, -1.294], [4.012, 12.035, -1.294], [4.012, 4.012, -1.294], [4.012, 8.024, -1.294], [6.018, 0.0, 0.0], [6.018, 4.012, 0.0], [6.018, 8.024, 0.0], [2.006, 0.0, 0.0], [2.006, 4.012, 0.0], [2.006, 8.024, 0.0], [6.018, 10.03, 1.552], [6.018, 2.006, 1.552], [6.018, 6.018, 1.552], [2.006, 10.03, 1.552], [2.006, 2.006, 1.552], [2.006, 6.018, 1.552], [0.0, 10.03, 3.104], [0.0, 2.006, 3.104], [0.0, 6.018, 3.104], [4.012, 10.03, 3.104], [4.012, 2.006, 3.104], [4.012, 6.018, 3.104], [0.0, 0.0, 4.398], [0.0, 4.012, 4.398], [0.0, 8.024, 4.398], [4.012, 12.035, 4.398], [4.012, 4.012, 4.398], [4.012, 8.024, 4.398], [6.018, -0.029, 5.693], [6.018, 4.029, 5.693], [6.018, 8.016, 5.691], [2.006, -0.028, 5.692], [2.006, 4.028, 5.692], [2.006, 8.017, 5.691], [6.015, 2.001, 7.213], [2.004, 2.0, 7.213], [6.015, 6.031, 7.273], [2.003, 6.03, 7.272], [2.002, 10.005, 7.272], [6.014, 10.004, 7.272], [4.01, 1.995, 8.75], [8.022, 1.995, 8.75], [4.008, 9.984, 8.839], [4.008, 6.04, 8.839], [8.022, 6.039, 8.84], [8.021, 9.984, 8.839], [4.01, 0.002, 10.057], [8.023, 0.002, 10.056], [4.013, 3.987, 10.059], [0.001, 3.986, 10.06], [4.01, 8.011, 10.21], [8.02, 8.011, 10.21], [2.004, 0.026, 11.322], [6.017, 0.027, 11.322], [6.018, 3.947, 11.326], [2.007, 3.947, 11.326], [6.015, 8.004, 11.557], [2.003, 8.004, 11.555], [6.013, 1.986, 12.96], [2.002, 1.986, 12.959], [1.998, 10.16, 13.0], [6.011, 10.16, 13.0], [6.013, 5.849, 13.008], [2.002, 5.849, 13.007], [8.021, 5.185, 14.746], [4.006, 10.777, 14.747], [4.008, 5.189, 14.748], [8.017, 10.773, 14.748], [8.019, 1.964, 14.752], [4.007, 1.953, 14.752], [4.004, 7.979, 14.989], [8.015, 7.976, 14.989], [1.998, 0.387, 16.098], [6.014, 0.387, 16.098], [2.004, 3.524, 16.091], [6.011, 3.524, 16.089], [6.008, 9.468, 16.422], [1.997, 9.467, 16.419], [2.0, 6.48, 16.432], [6.012, 6.48, 16.429], [8.019, 1.94, 17.63], [4.003, 1.939, 17.63], [4.001, 11.051, 17.759], [8.018, 4.888, 17.747], [8.017, 11.051, 17.76], [4.006, 4.888, 17.748], [4.002, 7.988, 17.935], [8.015, 7.988, 17.935], [1.999, 3.42, 19.163], [6.011, 3.419, 19.159], [1.998, 6.466, 19.328], [6.01, 6.464, 19.32], [1.996, 9.514, 19.346], [6.009, 9.515, 19.345], [1.997, 0.45, 19.21], [6.009, 0.454, 19.197], [8.018, 4.967, 20.682], [4.003, 4.967, 20.682], [8.018, 8.012, 20.864], [4.0, 8.012, 20.863], [8.016, 10.97, 20.765], [4.0, 10.969, 20.764], [8.019, 1.927, 20.635], [4.001, 1.928, 20.634], [6.01, 6.504, 22.221], [1.998, 6.52, 22.247], [6.009, 9.482, 22.342], [1.995, 9.48, 22.365], [6.008, 0.407, 22.15], [1.997, 0.392, 22.181], [6.011, 3.454, 22.08], [1.998, 3.454, 22.074]]}, "structure_relaxed_in_r2scan": {"lattice_angstrom": [[8.024, 0.0, 0.0], [0.0, 12.035, 0.0], [1.972, -4.486, 38.831]], "species": ["Au", "Au", "Au", "Au", "Au", "Au", "Au", "Au", "Au", "Au", "Au", "Au", "Au", "Au", "Au", "In", "Au", "Au", "Au", "Au", "Au", "Au", "Au", "Au", "Au", "Au", "In", "In", "In", "In", "In", "In", "P", "P", "P", "P", "P", "P", "Al", "Al", "Al", "Al", "Al", "Al", "P", "P", "P", "P", "P", "P", "In", "In", "In", "In", "In", "In", "P", "P", "P", "P", "P", "P", "Al", "Al", "Al", "Al", "Al", "Al", "P", "P", "P", "P", "P", "P", "In", "In", "In", "In", "In", "In", "P", "P", "P", "P", "P", "P", "Al", "Al", "Al", "Al", "Al", "Al", "P", "P", "P", "P", "P", "P", "In", "In", "In", "In", "In", "In", "P", "P", "P", "P", "P", "P", "Al", "Al", "Al", "Al", "Al", "Al", "P", "P", "P", "P", "P", "P", "In", "In", "In", "In", "In", "In", "Au", "Au", "Au", "Au", "Au", "Au", "In", "In", "Au", "Au", "Au", "Au", "Au", "Au", "Au", "Au", "Au", "Au", "Au", "Au", "Au", "Au", "Au", "Au", "Au", "Au", "Au", "Au", "Au", "Au", "Au", "Au", "Au", "Au", "Au", "Au", "Au", "Au", "Au", "Au", "Au", "Au", "Au", "Au", "Au", "Au", "Au", "Au"], "cartesian_positions_angstrom": [[2.023, 6.422, -15.336], [6.045, 6.42, -15.334], [6.042, 9.526, -15.271], [2.025, 9.525, -15.272], [2.044, 3.381, -15.003], [6.018, 3.382, -15.001], [5.979, 0.512, -14.928], [2.083, 0.51, -14.93], [0.02, 7.972, -13.987], [4.034, 7.991, -13.895], [4.03, 5.04, -13.81], [0.02, 4.875, -13.77], [4.03, 10.929, -13.626], [0.018, 11.026, -13.692], [4.024, 1.919, -13.268], [0.016, 1.909, -13.261], [6.042, 6.559, -12.459], [2.025, 6.562, -12.462], [6.032, 9.362, -12.376], [2.032, 9.364, -12.382], [6.017, 0.178, -11.95], [2.036, 0.175, -11.945], [5.413, 3.841, -11.722], [2.619, 3.841, -11.732], [0.005, 3.74, -11.091], [0.023, 7.957, -11.015], [6.046, 10.375, -9.893], [1.972, 10.363, -9.893], [6.071, 5.842, -9.875], [1.993, 1.892, -9.881], [6.039, 1.888, -9.88], [1.954, 5.842, -9.878], [4.01, 10.067, -8.366], [4.012, 6.026, -8.36], [8.021, 10.086, -8.298], [4.015, 2.011, -8.308], [0.004, 1.965, -8.251], [8.025, 5.989, -8.243], [4.013, 8.046, -7.053], [0.001, 8.05, -7.012], [4.014, 4.019, -7.022], [4.013, 0.012, -7.004], [8.026, 3.968, -6.963], [0.002, 12.037, -6.935], [6.003, -0.002, -5.679], [6.007, 4.013, -5.693], [6.01, 8.03, -5.719], [2.022, -0.002, -5.679], [2.021, 4.013, -5.693], [2.015, 8.03, -5.719], [6.018, 10.03, -4.14], [6.018, 2.006, -4.14], [6.018, 6.018, -4.14], [2.006, 10.03, -4.14], [2.006, 2.006, -4.14], [2.006, 6.018, -4.14], [0.0, 10.03, -2.588], [0.0, 2.006, -2.588], [0.0, 6.018, -2.588], [4.012, 10.03, -2.588], [4.012, 2.006, -2.588], [4.012, 6.018, -2.588], [0.0, 0.0, -1.294], [0.0, 4.012, -1.294], [0.0, 8.024, -1.294], [4.012, 12.035, -1.294], [4.012, 4.012, -1.294], [4.012, 8.024, -1.294], [6.018, 0.0, 0.0], [6.018, 4.012, 0.0], [6.018, 8.024, 0.0], [2.006, 0.0, 0.0], [2.006, 4.012, 0.0], [2.006, 8.024, 0.0], [6.018, 10.03, 1.552], [6.018, 2.006, 1.552], [6.018, 6.018, 1.552], [2.006, 10.03, 1.552], [2.006, 2.006, 1.552], [2.006, 6.018, 1.552], [0.0, 10.03, 3.104], [0.0, 2.006, 3.104], [0.0, 6.018, 3.104], [4.012, 10.03, 3.104], [4.012, 2.006, 3.104], [4.012, 6.018, 3.104], [0.0, 0.0, 4.398], [0.0, 4.012, 4.398], [0.0, 8.024, 4.398], [4.012, 12.035, 4.398], [4.012, 4.012, 4.398], [4.012, 8.024, 4.398], [6.018, -0.028, 5.698], [6.018, 4.026, 5.699], [6.018, 8.017, 5.697], [2.006, -0.028, 5.699], [2.006, 4.026, 5.699], [2.006, 8.018, 5.698], [6.016, 1.997, 7.211], [2.005, 1.998, 7.212], [6.016, 6.028, 7.27], [2.004, 6.029, 7.269], [2.004, 10.005, 7.272], [6.016, 10.003, 7.27], [4.011, 1.987, 8.748], [8.022, 1.987, 8.748], [4.011, 9.982, 8.832], [4.01, 6.034, 8.83], [8.023, 6.034, 8.83], [8.021, 9.982, 8.831], [4.01, -0.006, 10.059], [8.021, -0.006, 10.058], [4.009, 3.981, 10.052], [-0.001, 3.981, 10.052], [4.008, 8.006, 10.196], [8.022, 8.006, 10.197], [2.003, 0.026, 11.331], [6.015, 0.033, 11.335], [6.015, 3.938, 11.323], [2.004, 3.926, 11.322], [6.015, 8.002, 11.544], [2.003, 7.998, 11.546], [6.014, 1.991, 12.985], [2.001, 1.975, 12.986], [2.001, 10.147, 12.984], [6.013, 10.15, 12.982], [6.014, 5.848, 12.975], [2.002, 5.837, 12.97], [8.023, 5.208, 14.729], [4.008, 10.745, 14.75], [4.004, 5.212, 14.73], [8.018, 10.74, 14.751], [8.019, 1.984, 14.782], [4.008, 1.974, 14.782], [4.008, 7.985, 15.015], [8.014, 7.981, 15.015], [1.998, 0.404, 16.087], [6.015, 0.402, 16.105], [2.004, 3.532, 16.104], [6.01, 3.524, 16.098], [6.011, 9.486, 16.48], [1.999, 9.481, 16.467], [2.0, 6.476, 16.444], [6.012, 6.478, 16.428], [8.027, 1.942, 17.659], [3.994, 1.942, 17.66], [4.001, 11.068, 17.776], [8.01, 4.893, 17.756], [8.019, 11.068, 17.777], [4.012, 4.894, 17.757], [4.0, 7.985, 17.982], [8.019, 7.984, 17.983], [1.997, 3.422, 19.152], [6.01, 3.406, 19.152], [1.997, 6.47, 19.349], [6.008, 6.459, 19.327], [1.996, 9.528, 19.369], [6.009, 9.526, 19.369], [1.998, 0.458, 19.218], [6.009, 0.471, 19.198], [8.016, 4.963, 20.663], [4.0, 4.962, 20.664], [8.013, 8.015, 20.867], [4.001, 8.015, 20.867], [8.012, 10.99, 20.748], [4.003, 10.99, 20.748], [8.019, 1.948, 20.629], [3.998, 1.949, 20.628], [6.007, 6.524, 22.22], [1.994, 6.554, 22.253], [6.005, 9.51, 22.336], [1.992, 9.499, 22.364], [6.007, 0.422, 22.137], [1.996, 0.4, 22.164], [6.008, 3.48, 22.063], [1.995, 3.465, 22.042]]}}, {"contact_face": "(100)", "contact_strains_percent": [-2.7, -2.7], "area_angstrom2": 80.5, "formula": "Al20Au70In25P40", "electron_barrier_eV": 1.2, "hole_barrier_eV": 1.04, "interface_energy_J_per_m2": 0.45, "k_mesh": [4, 4, 1], "largest_force_eV_per_angstrom": 0.023, "relaxation_settled": true, "thickest_mixed_layer_angstrom": 0.0, "contact_atoms": 70, "contact_atoms_over_3.6_angstrom_from_the_semiconductors": 50, "structure_from_the_learned_potential": {"lattice_angstrom": [[4.012, 8.024, 0.0], [-8.024, 4.012, 0.0], [-3.614, -3.06, 40.384]], "species": ["Au", "Au", "Au", "Au", "Au", "Au", "Au", "Au", "Au", "Au", "Au", "Au", "Au", "Au", "Au", "Au", "Au", "Au", "Au", "Au", "In", "In", "In", "In", "In", "P", "P", "P", "P", "P", "Al", "Al", "Al", "Al", "Al", "P", "P", "P", "P", "P", "In", "In", "In", "In", "In", "P", "P", "P", "P", "P", "Al", "Al", "Al", "Al", "Al", "P", "P", "P", "P", "P", "In", "In", "In", "In", "In", "P", "P", "P", "P", "P", "Al", "Al", "Al", "Al", "Al", "P", "P", "P", "P", "P", "In", "In", "In", "In", "In", "P", "P", "P", "P", "P", "Al", "Al", "Al", "Al", "Al", "P", "P", "P", "P", "P", "In", "In", "In", "In", "In", "Au", "Au", "Au", "Au", "Au", "Au", "Au", "Au", "Au", "Au", "Au", "Au", "Au", "Au", "Au", "Au", "Au", "Au", "Au", "Au", "Au", "Au", "Au", "Au", "Au", "Au", "Au", "Au", "Au", "Au", "Au", "Au", "Au", "Au", "Au", "Au", "Au", "Au", "Au", "Au", "Au", "Au", "Au", "Au", "Au", "Au", "Au", "Au", "Au", "Au"], "cartesian_positions_angstrom": [[-6.606, 3.827, -14.378], [2.642, 8.209, -14.374], [-3.746, 3.455, -14.322], [-0.218, 8.584, -14.319], [-6.165, 6.634, -14.31], [2.196, 5.4, -14.306], [-0.928, 3.03, -14.27], [-3.04, 9.007, -14.268], [-0.619, 5.791, -14.152], [-3.352, 6.245, -14.153], [-1.364, 10.356, -12.294], [-2.599, 1.686, -12.29], [0.973, 7.019, -12.127], [-4.947, 5.027, -12.124], [0.232, 1.365, -12.111], [-4.2, 10.677, -12.1], [-4.616, 7.879, -11.916], [0.64, 4.166, -11.915], [-1.821, 7.586, -11.895], [-2.156, 4.459, -11.894], [-6.059, 6.274, -9.98], [2.056, 5.779, -9.974], [-2.029, 9.619, -9.855], [-1.991, 2.443, -9.842], [-2.006, 6.028, -9.728], [-4.016, 2.012, -8.316], [0.012, 2.066, -8.313], [-4.018, 9.983, -8.307], [-4.085, 6.034, -8.278], [0.076, 6.013, -8.28], [0.004, 0.008, -7.051], [0.059, 8.036, -7.004], [-4.065, 4.013, -7.003], [-4.009, 8.014, -6.956], [0.006, 4.033, -6.958], [-6.047, 4.011, -5.7], [2.01, 4.012, -5.669], [2.043, 8.026, -5.701], [-2.034, 4.014, -5.709], [-1.97, 8.022, -5.707], [-2.006, 10.03, -4.14], [-6.018, 6.018, -4.14], [2.006, 6.018, -4.14], [-2.006, 2.006, -4.14], [-2.006, 6.018, -4.14], [0.0, 10.03, -2.588], [-4.012, 6.018, -2.588], [-4.012, 10.03, -2.588], [0.0, 2.006, -2.588], [0.0, 6.018, -2.588], [-4.012, 4.012, -1.294], [-4.012, 8.024, -1.294], [0.0, 0.0, -1.294], [0.0, 4.012, -1.294], [0.0, 8.024, -1.294], [-6.018, 4.012, 0.0], [2.006, 4.012, 0.0], [2.006, 8.024, 0.0], [-2.006, 4.012, 0.0], [-2.006, 8.024, 0.0], [-2.006, 10.03, 1.552], [-6.018, 6.018, 1.552], [2.006, 6.018, 1.552], [-2.006, 2.006, 1.552], [-2.006, 6.018, 1.552], [0.0, 10.03, 3.104], [-4.012, 6.018, 3.104], [-4.012, 10.03, 3.104], [0.0, 2.006, 3.104], [0.0, 6.018, 3.104], [-4.012, 4.012, 4.398], [-4.012, 8.024, 4.398], [0.0, 0.0, 4.398], [0.0, 4.012, 4.398], [0.0, 8.024, 4.398], [-6.018, 3.996, 5.685], [2.009, 4.013, 5.69], [2.005, 8.012, 5.692], [-2.006, 4.014, 5.686], [-2.005, 8.018, 5.696], [-6.007, 6.007, 7.227], [-2.025, 2.007, 7.234], [-2.023, 10.024, 7.256], [-1.996, 6.011, 7.255], [2.006, 6.013, 7.26], [-0.001, 1.998, 8.751], [-4.011, 5.969, 8.801], [-4.022, 2.032, 8.807], [0.003, 6.04, 8.822], [-4.016, 9.989, 8.827], [0.022, 3.993, 10.056], [-0.012, 0.006, 10.059], [-4.008, 7.948, 10.11], [-0.01, 8.072, 10.112], [-4.018, 4.003, 10.157], [2.016, 8.088, 11.372], [-6.027, 7.934, 11.39], [-1.95, 3.992, 11.404], [-6.07, 4.013, 11.419], [-2.011, 7.978, 11.425], [2.0, 6.011, 12.829], [-2.453, 10.014, 12.918], [-1.587, 5.954, 12.989], [-1.737, 2.041, 13.054], [-6.262, 5.97, 13.098], [-4.437, 9.981, 14.992], [0.181, 3.521, 15.027], [0.469, 6.312, 15.009], [-0.122, 0.749, 15.021], [-2.602, 3.94, 15.171], [-5.004, 7.195, 15.21], [-5.325, 4.356, 15.238], [1.022, 9.111, 15.24], [-1.66, 9.566, 15.387], [-2.301, 6.791, 15.396], [2.262, 7.515, 17.248], [1.812, 4.779, 17.261], [-3.005, 11.22, 17.368], [-0.959, 5.1, 17.379], [-1.365, 2.316, 17.4], [-6.609, 5.986, 17.414], [-0.533, 7.92, 17.423], [-3.423, 8.401, 17.426], [-4.168, 2.763, 17.47], [-3.795, 5.551, 17.486], [-2.168, 6.763, 19.584], [-2.576, 3.948, 19.601], [1.034, 9.149, 19.564], [0.649, 6.343, 19.529], [-4.993, 7.181, 19.581], [-5.404, 4.362, 19.604], [-1.786, 9.576, 19.58], [0.233, 3.551, 19.561], [-0.186, 0.741, 19.559], [-4.593, 9.984, 19.533], [-3.791, 5.564, 21.766], [-4.197, 2.753, 21.764], [-0.569, 7.968, 21.736], [-0.975, 5.157, 21.733], [-6.602, 5.963, 21.751], [-2.986, 11.182, 21.753], [-3.379, 8.378, 21.746], [-1.389, 2.344, 21.741], [2.236, 7.561, 21.723], [1.836, 4.759, 21.723], [-5.414, 4.348, 23.959], [-1.769, 9.59, 23.95], [-2.179, 6.78, 23.909], [-2.609, 3.952, 23.921], [-0.18, 0.741, 23.923], [-4.571, 9.983, 23.909], [-4.994, 7.161, 23.911], [1.021, 9.179, 23.922], [0.632, 6.375, 23.882], [0.214, 3.546, 23.888]]}, "structure_relaxed_in_r2scan": {"lattice_angstrom": [[4.012, 8.024, 0.0], [-8.024, 4.012, 0.0], [-3.585, -3.054, 40.441]], "species": ["Au", "Au", "Au", "Au", "Au", "Au", "Au", "Au", "Au", "Au", "Au", "Au", "Au", "Au", "Au", "Au", "Au", "Au", "Au", "Au", "In", "In", "In", "In", "In", "P", "P", "P", "P", "P", "Al", "Al", "Al", "Al", "Al", "P", "P", "P", "P", "P", "In", "In", "In", "In", "In", "P", "P", "P", "P", "P", "Al", "Al", "Al", "Al", "Al", "P", "P", "P", "P", "P", "In", "In", "In", "In", "In", "P", "P", "P", "P", "P", "Al", "Al", "Al", "Al", "Al", "P", "P", "P", "P", "P", "In", "In", "In", "In", "In", "P", "P", "P", "P", "P", "Al", "Al", "Al", "Al", "Al", "P", "P", "P", "P", "P", "In", "In", "In", "In", "In", "Au", "Au", "Au", "Au", "Au", "Au", "Au", "Au", "Au", "Au", "Au", "Au", "Au", "Au", "Au", "Au", "Au", "Au", "Au", "Au", "Au", "Au", "Au", "Au", "Au", "Au", "Au", "Au", "Au", "Au", "Au", "Au", "Au", "Au", "Au", "Au", "Au", "Au", "Au", "Au", "Au", "Au", "Au", "Au", "Au", "Au", "Au", "Au", "Au", "Au"], "cartesian_positions_angstrom": [[-6.615, 3.826, -14.412], [2.636, 8.206, -14.4], [-3.753, 3.455, -14.359], [-0.231, 8.584, -14.346], [-6.163, 6.624, -14.329], [2.182, 5.398, -14.32], [-0.919, 3.017, -14.298], [-3.066, 9.017, -14.279], [-0.621, 5.784, -14.161], [-3.364, 6.245, -14.158], [-1.38, 10.368, -12.292], [-2.592, 1.682, -12.286], [0.974, 7.015, -12.122], [-4.954, 5.026, -12.11], [0.237, 1.372, -12.078], [-4.206, 10.683, -12.074], [-4.623, 7.878, -11.878], [0.657, 4.164, -11.897], [-1.829, 7.585, -11.882], [-2.146, 4.455, -11.886], [-6.048, 6.265, -9.95], [2.055, 5.798, -9.951], [-2.023, 9.582, -9.848], [-1.988, 2.484, -9.837], [-2.0, 6.018, -9.712], [-4.011, 2.01, -8.312], [0.013, 2.055, -8.31], [-4.014, 9.989, -8.301], [-4.086, 6.03, -8.265], [0.086, 6.012, -8.264], [0.004, 0.006, -7.038], [0.061, 8.037, -6.995], [-4.066, 4.005, -6.993], [-4.011, 8.017, -6.952], [0.007, 4.025, -6.954], [-6.049, 4.012, -5.694], [2.009, 4.012, -5.667], [2.043, 8.026, -5.695], [-2.033, 4.012, -5.706], [-1.972, 8.024, -5.705], [-2.006, 10.03, -4.14], [-6.018, 6.018, -4.14], [2.006, 6.018, -4.14], [-2.006, 2.006, -4.14], [-2.006, 6.018, -4.14], [0.0, 10.03, -2.588], [-4.012, 6.018, -2.588], [-4.012, 10.03, -2.588], [0.0, 2.006, -2.588], [0.0, 6.018, -2.588], [-4.012, 4.012, -1.294], [-4.012, 8.024, -1.294], [0.0, 0.0, -1.294], [0.0, 4.012, -1.294], [0.0, 8.024, -1.294], [-6.018, 4.012, 0.0], [2.006, 4.012, 0.0], [2.006, 8.024, 0.0], [-2.006, 4.012, 0.0], [-2.006, 8.024, 0.0], [-2.006, 10.03, 1.552], [-6.018, 6.018, 1.552], [2.006, 6.018, 1.552], [-2.006, 2.006, 1.552], [-2.006, 6.018, 1.552], [0.0, 10.03, 3.104], [-4.012, 6.018, 3.104], [-4.012, 10.03, 3.104], [0.0, 2.006, 3.104], [0.0, 6.018, 3.104], [-4.012, 4.012, 4.398], [-4.012, 8.024, 4.398], [0.0, 0.0, 4.398], [0.0, 4.012, 4.398], [0.0, 8.024, 4.398], [-6.019, 4.0, 5.688], [2.008, 4.015, 5.695], [2.005, 8.016, 5.695], [-2.006, 4.015, 5.689], [-2.006, 8.021, 5.7], [-6.007, 6.009, 7.226], [-2.022, 2.007, 7.232], [-2.022, 10.027, 7.255], [-1.995, 6.011, 7.252], [2.009, 6.015, 7.259], [0.0, 2.002, 8.749], [-4.011, 5.975, 8.794], [-4.021, 2.034, 8.798], [0.004, 6.042, 8.814], [-4.016, 9.993, 8.825], [0.014, 3.996, 10.046], [-0.008, 0.01, 10.053], [-4.005, 7.951, 10.101], [-0.015, 8.074, 10.098], [-4.019, 4.006, 10.14], [2.012, 8.097, 11.354], [-6.033, 7.938, 11.372], [-1.956, 4.001, 11.393], [-6.064, 4.02, 11.413], [-2.01, 7.991, 11.417], [2.015, 6.016, 12.812], [-2.491, 10.022, 12.913], [-1.562, 5.968, 12.973], [-1.768, 2.046, 13.028], [-6.264, 5.985, 13.064], [-4.438, 9.993, 14.984], [0.178, 3.518, 15.012], [0.462, 6.309, 14.982], [-0.125, 0.768, 14.979], [-2.619, 3.929, 15.126], [-5.008, 7.192, 15.182], [-5.331, 4.359, 15.196], [1.014, 9.112, 15.222], [-1.662, 9.572, 15.377], [-2.323, 6.766, 15.382], [2.264, 7.522, 17.238], [1.813, 4.778, 17.261], [-2.997, 11.242, 17.376], [-0.973, 5.081, 17.379], [-1.375, 2.307, 17.399], [-6.604, 5.998, 17.413], [-0.541, 7.913, 17.433], [-3.423, 8.398, 17.446], [-4.176, 2.764, 17.49], [-3.8, 5.547, 17.509], [-2.172, 6.771, 19.596], [-2.574, 3.944, 19.614], [1.042, 9.139, 19.564], [0.645, 6.344, 19.526], [-4.999, 7.186, 19.596], [-5.404, 4.354, 19.616], [-1.782, 9.574, 19.588], [0.23, 3.549, 19.568], [-0.18, 0.738, 19.572], [-4.598, 9.992, 19.528], [-3.791, 5.561, 21.79], [-4.188, 2.748, 21.793], [-0.569, 7.969, 21.75], [-0.979, 5.16, 21.744], [-6.589, 5.962, 21.774], [-2.978, 11.174, 21.77], [-3.381, 8.38, 21.762], [-1.382, 2.343, 21.76], [2.238, 7.56, 21.732], [1.839, 4.768, 21.733], [-5.41, 4.345, 24.003], [-1.757, 9.588, 23.98], [-2.176, 6.773, 23.934], [-2.602, 3.946, 23.958], [-0.165, 0.745, 23.947], [-4.555, 9.99, 23.932], [-4.983, 7.163, 23.942], [1.031, 9.176, 23.944], [0.64, 6.377, 23.907], [0.227, 3.548, 23.912]]}}, {"contact_face": "(110)", "contact_strains_percent": [3.2, -2.7], "area_angstrom2": 48.3, "formula": "Al12Au31In16P24", "electron_barrier_eV": 1.35, "hole_barrier_eV": 0.89, "interface_energy_J_per_m2": 0.48, "rough_electron_barriers_at_the_semiconductors_upper_and_lower_faces_from_the_field_in_its_middle_eV": [1.4, 1.29], "k_mesh": [6, 4, 1], "largest_force_eV_per_angstrom": 0.066, "relaxation_settled": true, "thickest_mixed_layer_angstrom": 1.4, "contact_atoms": 31, "contact_atoms_over_3.6_angstrom_from_the_semiconductors": 15, "structure_from_the_learned_potential": {"lattice_angstrom": [[4.012, 4.012, 0.0], [-8.024, 4.012, 0.0], [-2.623, 1.502, 37.232]], "species": ["Au", "Au", "Au", "Au", "Au", "Au", "Au", "Au", "Au", "Au", "In", "In", "In", "P", "P", "P", "Al", "Al", "Al", "P", "P", "P", "In", "In", "In", "P", "P", "P", "Al", "Al", "Al", "P", "P", "P", "In", "In", "In", "P", "P", "P", "Al", "Al", "Al", "P", "P", "P", "In", "In", "In", "P", "P", "P", "Al", "Al", "Al", "P", "P", "P", "In", "In", "In", "Au", "Au", "Au", "Au", "In", "Au", "Au", "Au", "Au", "Au", "Au", "Au", "Au", "Au", "Au", "Au", "Au", "Au", "Au", "Au", "Au", "Au"], "cartesian_positions_angstrom": [[0.318, 3.595, -14.077], [-2.47, 6.759, -14.089], [-4.479, 4.768, -14.067], [-1.861, 1.827, -13.891], [-0.377, 5.73, -12.42], [0.159, 1.509, -12.076], [-2.625, 4.016, -11.852], [-4.051, 6.608, -11.861], [1.661, 4.012, -11.67], [-5.568, 4.084, -11.579], [-1.989, 2.136, -9.984], [-1.972, 5.909, -9.915], [1.988, 2.062, -9.784], [0.03, 6.007, -8.319], [-3.974, 6.015, -8.274], [-0.05, 2.032, -8.28], [-4.012, 3.998, -7.003], [-4.007, 8.031, -6.995], [0.006, 4.032, -6.987], [-6.013, 4.015, -5.697], [2.013, 4.009, -5.693], [-2.006, 4.012, -5.694], [-2.006, 6.018, -4.14], [-6.018, 6.018, -4.14], [-2.006, 2.006, -4.14], [0.0, 6.018, -2.588], [-4.012, 6.018, -2.588], [0.0, 2.006, -2.588], [-4.012, 4.012, -1.294], [0.0, 0.0, -1.294], [0.0, 4.012, -1.294], [-6.018, 4.012, 0.0], [2.006, 4.012, 0.0], [-2.006, 4.012, 0.0], [-2.006, 6.018, 1.552], [-6.018, 6.018, 1.552], [-2.006, 2.006, 1.552], [0.0, 6.018, 3.104], [-4.012, 6.018, 3.104], [0.0, 2.006, 3.104], [-4.012, 4.012, 4.398], [0.0, 0.0, 4.398], [0.0, 4.012, 4.398], [-6.018, 4.003, 5.695], [2.007, 4.002, 5.688], [-2.005, 4.014, 5.688], [-2.002, 2.004, 7.236], [1.994, 1.998, 7.255], [-2.008, 6.012, 7.266], [0.021, 5.998, 8.803], [-4.026, 6.007, 8.808], [-0.015, 2.007, 8.814], [-4.017, 3.99, 10.097], [3.992, 4.008, 10.104], [0.018, 4.008, 10.128], [-6.035, 3.966, 11.35], [-2.003, 4.044, 11.394], [2.013, 3.955, 11.464], [-1.948, 2.032, 12.928], [-5.914, 5.898, 13.001], [-2.121, 6.028, 13.019], [-4.043, 2.797, 14.508], [0.044, 1.597, 14.657], [-4.024, 5.708, 14.956], [-6.216, 3.912, 15.798], [0.656, 4.551, 15.887], [-1.729, 3.112, 15.959], [3.146, 3.837, 16.823], [-2.284, 5.42, 17.275], [0.845, 2.167, 17.386], [-4.108, 3.233, 17.469], [-1.662, 2.701, 18.845], [-4.706, 5.768, 18.783], [0.337, 4.718, 18.807], [-6.697, 3.743, 18.796], [-2.187, 5.224, 20.264], [2.812, 4.247, 20.231], [-4.176, 3.196, 20.361], [0.807, 2.248, 20.282], [-6.725, 3.718, 21.718], [-1.688, 2.714, 21.848], [-4.71, 5.724, 21.709], [0.301, 4.765, 21.872]]}, "structure_relaxed_in_r2scan": {"lattice_angstrom": [[4.012, 4.012, 0.0], [-8.024, 4.012, 0.0], [-2.673, 1.514, 37.177]], "species": ["Au", "Au", "Au", "Au", "Au", "Au", "Au", "Au", "Au", "Au", "In", "In", "In", "P", "P", "P", "Al", "Al", "Al", "P", "P", "P", "In", "In", "In", "P", "P", "P", "Al", "Al", "Al", "P", "P", "P", "In", "In", "In", "P", "P", "P", "Al", "Al", "Al", "P", "P", "P", "In", "In", "In", "P", "P", "P", "Al", "Al", "Al", "P", "P", "P", "In", "In", "In", "Au", "Au", "Au", "Au", "In", "Au", "Au", "Au", "Au", "Au", "Au", "Au", "Au", "Au", "Au", "Au", "Au", "Au", "Au", "Au", "Au", "Au"], "cartesian_positions_angstrom": [[0.319, 3.603, -14.073], [-2.456, 6.718, -14.108], [-4.434, 4.705, -14.077], [-1.842, 1.809, -13.905], [-0.344, 5.762, -12.386], [0.1, 1.641, -11.976], [-2.575, 3.984, -11.877], [-4.082, 6.511, -11.891], [1.712, 4.031, -11.676], [-5.69, 4.081, -11.638], [-1.992, 2.152, -9.957], [-1.987, 5.885, -9.94], [1.995, 2.048, -9.777], [0.012, 6.01, -8.329], [-3.97, 6.015, -8.276], [-0.04, 2.033, -8.268], [-4.019, 3.998, -6.999], [-4.011, 8.029, -6.987], [0.001, 4.035, -6.98], [-6.018, 4.015, -5.696], [2.008, 4.012, -5.692], [-2.013, 4.013, -5.696], [-2.006, 6.018, -4.14], [-6.018, 6.018, -4.14], [-2.006, 2.006, -4.14], [0.0, 6.018, -2.588], [-4.012, 6.018, -2.588], [0.0, 2.006, -2.588], [-4.012, 4.012, -1.294], [0.0, 0.0, -1.294], [0.0, 4.012, -1.294], [-6.018, 4.012, 0.0], [2.006, 4.012, 0.0], [-2.006, 4.012, 0.0], [-2.006, 6.018, 1.552], [-6.018, 6.018, 1.552], [-2.006, 2.006, 1.552], [0.0, 6.018, 3.104], [-4.012, 6.018, 3.104], [0.0, 2.006, 3.104], [-4.012, 4.012, 4.398], [0.0, 0.0, 4.398], [0.0, 4.012, 4.398], [-6.017, 4.009, 5.701], [2.008, 4.009, 5.693], [-2.005, 4.021, 5.693], [-1.994, 2.01, 7.234], [2.007, 2.005, 7.252], [-2.0, 6.018, 7.264], [0.029, 6.007, 8.798], [-4.015, 6.017, 8.808], [-0.003, 2.03, 8.805], [-3.995, 3.994, 10.091], [4.004, 4.032, 10.086], [0.026, 4.025, 10.13], [-6.018, 3.986, 11.337], [-1.993, 4.075, 11.411], [2.037, 4.001, 11.449], [-1.924, 2.061, 12.942], [-5.832, 5.934, 12.945], [-2.163, 6.074, 13.029], [-4.045, 2.777, 14.518], [0.157, 1.744, 14.625], [-4.044, 5.692, 14.986], [-6.274, 3.861, 15.767], [0.515, 4.494, 15.873], [-1.772, 2.854, 16.102], [3.083, 3.912, 16.884], [-2.247, 5.347, 17.251], [0.891, 2.143, 17.373], [-4.156, 3.23, 17.503], [-1.678, 2.71, 18.898], [-4.688, 5.762, 18.747], [0.33, 4.707, 18.825], [-6.691, 3.719, 18.782], [-2.181, 5.214, 20.246], [2.814, 4.236, 20.185], [-4.173, 3.184, 20.371], [0.798, 2.255, 20.254], [-6.749, 3.715, 21.659], [-1.689, 2.704, 21.854], [-4.728, 5.715, 21.647], [0.285, 4.767, 21.904]]}}], "notes_on_the_results": {"notes": ["in 1 of its 4 cells the two crystals have mixed, so the interface isn't abrupt: the barrier there is that of the mixed layer found, and not of the contact's own crystal and face, and the interface energy includes the heat of that reaction, as far as this thin cell and short search let it go", "the search could add or remove atoms at the chemical potentials given, as if from a reservoir, and the interface energy includes what that gained; had the two crystals been their only source, with pure elements left over or the alloy's proportions shifted, the same cells would give 0.61 J/m², or less if those elements reacted in turn", "along (001) this ordered alloy is a stack of pure planes, and the search tried only three of each face's four endings, so which parent compound's layer meets the contact, and a surplus of up to a plane, may come from that limit or from only a slight preference"]}, "run_times": ["structure search with the learned potential PET-MAD, 5 runs (83 to 176 atoms): 325 to 763 s each on 16 vCPUs (AMD EPYC, Intel Xeon).", "r²SCAN relaxation in our DFT code, 4 runs (83 to 176 atoms): 85 to 207 s each on 16 vCPUs (AMD EPYC).", "r²SCAN single point in our DFT code (124 atoms): 672 s on 16 vCPUs (Intel Xeon).", "r²SCAN single point in our DFT code, 3 runs (83 to 176 atoms): 131 to 557 s each on 16 vCPUs (AMD EPYC, Intel Xeon)."]}